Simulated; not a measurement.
{"formula": "LaNiP2", "space_group": "I-4m2", "property": "plasma frequency and Fermi velocity", "method": {"name": "r²SCAN", "program": "The DFT code and BoltzTraP2 26.3.1", "known_error": "In our tests on 28 metals, its plasma frequencies missed the measured ones by 13% in the median and were mostly too high, most of all in the magnets Fe and FeSn, at 1.7 and 2.6 times the measured."}, "notes": ["BoltzTraP2 interpolated the bands from 278 irreducible k-points. The sums over the Fermi surface are at 300 K, without spin–orbit coupling. The plasma frequency is Drude's, unscreened. All electrons are taken to have one mean free path λ, which isn't calculated. Correlations that make electrons heavier are left out."], "values": {"plasma_frequency_eV": 4.03, "rms_fermi_velocity_1e5_m_per_s": 5.22, "resistivity_times_mean_free_path_1e-16_ohm_m2": 16.0, "lowest_plasma_frequency_eV": 3.82, "highest_plasma_frequency_eV": 4.41, "resistivity_times_mean_free_path_along_best_axis_1e-16_ohm_m2": 13.1, "resistivity_times_mean_free_path_along_worst_axis_1e-16_ohm_m2": 18.0}, "structure": {"cell": {"a": 4.038, "c": 9.051}, "sites": [["La", "2a", 0, 0, 0], ["Ni", "2c", 0, 0.5, 0.25], ["P", "4e", 0, 0, 0.3728]], "relaxed_in": "r²SCAN", "starting_structure": "a calculated one from the Alexandria database"}, "ground_state": {"method": "r²SCAN", "program": "dft", "energy_above_hull_meV_per_atom": 61, "magnetic_order": "none"}, "notes_on_the_results": {"notes": ["The plasma frequency is 3.82 eV in the ab plane and 4.41 along c, with a root mean square of 4.03. On their own k-mesh, these sums have 0.42 states per eV and atom at the Fermi level.", "The resistivity times λ is 18.0 × 10⁻¹⁶ Ω m² in the ab plane and 13.1 along c, with a harmonic mean of 16.0."]}, "run_times": {"this_property": ["r²SCAN single point with band energies, 3 runs (4 atoms, 600 k-points): from 11 s (bands at 100 k-points) to 17 s (bands at 320 k-points) on 4 vCPUs (AMD EPYC), summing to 44 s.", "BoltzTraP2, band interpolation and Boltzmann transport, 2 runs (4 atoms, 4 bands): 3 s (100 irreducible k-points) and 4 s (278 irreducible k-points) on 4 vCPUs (AMD EPYC).", "Together these used 3.4 vCPU-minutes."]}}